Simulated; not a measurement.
{"formula": "Tl2GaNp3O12", "space_group": "P-1", "property": "orbital make-up of the electronic states", "method": {"name": "r²SCAN+U (U = 1 eV on Np), with Löwdin's projections of the states", "program": "dft", "known_error": "We haven't tested it with a U on an f shell, and without a U another choice of orbitals often changes a share by 10 to 60% of itself, and typically moves a centre by 0.1 eV, or by 0.3 for an early metal's d and 0.7 for a metal's p."}, "notes": ["The DFT code projects the states on free atoms' orbitals, made orthogonal by Löwdin's method, and our own script averages over energy, so counts and shares are approximate.", "A shell's centre is the mean energy of the middle 80% of its filled states, over all its element's atoms, and its marks are the means around their 10% and 90% points. Its count includes its share of the bonds, so a formally empty shell has one too.", "What a shell has below the lowest energy that is counted, as in the 2s bands of N, O and F, is left out, so its count can be short.", "Energies are from the valence-band top, and states are counted down to −12 eV, or −17 for Tl 6s and Ga 4s. A shell may have gaps between its marks, so its centre is a mean and needn't be a level. Weight in a distant band can pull a mark far out, and the centre too.", "The U lowers the filled states of the shell that it acts on and raises the empty ones, so these figures depend on its size.", "In reality the 5f states of Np are much changed by spin–orbit coupling and by correlation, which are left out, so their figures are only a rough guide.", "The shares of the highest filled and the lowest empty state are means over any states that are degenerate with them. Those within 0.3 eV can differ, since a flatter band nearby can outweigh that state.", "The rest of the states lies in shells that aren't named, such as most elements' outer s, or in no orbital, as between the atoms. Most metals' empty p shells aren't projected on, so their neighbours' counts and shares take in part of that weight.", "The d shell of Np is wide enough to take in part of the neighbours' states, so its weight in the filled states can be too high.", "These states are calculated without spin–orbit coupling, which would split Tl 6p.", "The remaining notes are on the crystal's structure and ground state.", "The ground state's moments on neptunium are the spins alone, without the orbital moments that spin–orbit coupling brings. The real moments on neptunium, and their order, may be quite different, or they may vanish.", "With spin–orbit coupling a gap in r²SCAN+U is usually too narrow, so it needn't be nearer the real one than the gap without.", "r²SCAN+U can choose the wrong magnetic order, or give one to a crystal that really has none.", "With a U, an order of the f orbitals can distort a crystal far more than it really does."], "caution": "The crystal's structure or ground state is in some doubt; see the notes after the results.", "structure": {"cell": {"a": 7.393, "b": 7.396, "c": 7.408, "alpha": 64.59, "beta": 64.54, "gamma": 64.26}, "sites": [["Tl", "2i", 0.4907, 0.683, 0.6943], ["Ga", "1a", 0, 0, 0], ["Np", "1b", 0, 0, 0.5], ["Np", "1c", 0, 0.5, 0], ["Np", "1d", 0.5, 0, 0], ["O", "2i", 0.0575, 0.7007, 0.0502], ["O", "2i", 0.0623, 0.0526, 0.6932], ["O", "2i", 0.0731, 0.705, 0.656], ["O", "2i", 0.299, 0.9366, 0.9453], ["O", "2i", 0.3091, 0.3383, 0.9383], ["O", "2i", 0.3342, 0.9491, 0.3055]], "relaxed_in": "r²SCAN+U (U = 1 eV on Np)", "starting_structure": "a calculated one from the Alexandria database"}, "values": {"filled_shells": {"Tl 6s": {"electrons_per_atom": 1.9, "centre_eV": -3.05, "lower_mark_eV": -4.8, "upper_mark_eV": -1.3}, "Tl 6p": {"electrons_per_atom": 0.4, "centre_eV": -2.54, "lower_mark_eV": -4.3, "upper_mark_eV": -0.8}, "Ga 4s": {"electrons_per_atom": 0.5, "centre_eV": -6.91, "lower_mark_eV": -14.7, "upper_mark_eV": -3.3}, "Ga 4p": {"electrons_per_atom": 0.7, "centre_eV": -4.07, "lower_mark_eV": -5.1, "upper_mark_eV": -2.0}, "Np 6d": {"electrons_per_atom": 1.7, "centre_eV": -3.45, "lower_mark_eV": -4.8, "upper_mark_eV": -1.9}, "Np 5f": {"electrons_per_atom": 3.5, "centre_eV": -1.72, "lower_mark_eV": -3.4, "upper_mark_eV": -0.3}, "O 2p": {"electrons_per_atom": 4.5, "centre_eV": -2.33, "lower_mark_eV": -4.3, "upper_mark_eV": -0.7}}, "shares_within_0.3_eV_of_the_valence_band_top_percent": {"Np 5f": 51, "O 2p": 43, "Tl 6s": 2, "Tl 6p": 1, "the rest": 4}, "shares_within_0.3_eV_of_the_conduction_band_bottom_percent": {"Np 5f": 99}, "shares_of_the_highest_filled_state_percent": {"O 2p": 67, "Np 5f": 15, "Tl 6s": 7, "Tl 6p": 2, "the rest": 9}, "shares_of_the_lowest_empty_state_percent": {"Np 5f": 99}}, "ground_state": {"method": "r²SCAN+U", "program": "dft", "energy_above_hull_meV_per_atom": 95, "magnetic_order": "ferrimagnetic"}, "notes_on_the_results": {"notes": ["The remaining notes are on the crystal's structure and ground state.", "The crystal's relaxation began in space group R-3m with 18 atoms in the primitive cell, and didn't keep that symmetry.", "The electrons with a U may settle in several states, and this is the lowest that a search found in this cell."]}, "run_times": {"this_property": ["r²SCAN+U single point with density of states (18 atoms, 4×4×4 k-mesh, 9×9×9 k-mesh for the density of states, spin-polarised): 12 min on 16 vCPUs (Intel Xeon)."]}}